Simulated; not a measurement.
{"formula": "Sr3Pt4Al4", "space_group": "I-43m", "property": "electric field gradients and quadrupole couplings", "method": {"name": "r²SCAN", "program": "dft", "known_error": "These runs use's own PAW data, which differ from the ground state's."}, "notes": ["The gradients are for atoms at rest. Vzz is the tensor's principal value of largest size. A coupling is the size of eQVzz/h, for the isotope's tabulated quadrupole moment Q (Stone, IAEA, INDC(NDS)-0833, 2021).", "Spin–orbit coupling is left out, which can move the gradients at and beside Pt. In our tests it moved some heavy elements' by next to nothing, and Bi's in Bi₂Se₃ by over half.", "We haven't compared a gradient at Pt with measurement, so the known error doesn't cover it."], "caution": "Some of these results are doubtful; see the notes after them.", "values": {"sites": {"Sr": {"Vzz_1e21_V_per_m2": -7.19, "asymmetry": 0.0, "isotope": "87Sr", "quadrupole_coupling_size_MHz": 53.1, "highest_NQR_line_MHz": 8.84}, "Pt": {"Vzz_1e21_V_per_m2": -33.1, "asymmetry": 0.0, "Vzz_axis": "along ⟨111⟩ (towards a neighbouring Al)"}, "Al": {"Vzz_1e21_V_per_m2": -1.04, "asymmetry": 0.0, "isotope": "27Al", "quadrupole_coupling_size_MHz": 3.7, "highest_NQR_line_MHz": 1.11}}}, "structure": {"cell": {"a": 7.854}, "sites": [["Sr", "6b", 0, 0.5, 0.5], ["Pt", "8c", 0.1884, 0.1884, 0.1884], ["Al", "8c", 0.3724, 0.3724, 0.3724]], "relaxed_in": "r²SCAN", "starting_structure": "a calculated one from the Alexandria database"}, "ground_state": {"method": "r²SCAN", "program": "dft", "energy_above_hull_meV_per_atom": 21, "magnetic_order": "none"}, "notes_on_the_results": {"notes": ["Among the atoms of Pt, Vzz lies along 4 different directions.", "By Löwdin's projections in the DFT code, Pt's d orbitals hold 9.13 electrons, and dxy + dx²−y² − (dxz + dyz)/2 − dz² is +0.14, with z along the axis of Vzz. These counts move charge from anions to cations, so they compare only between sites with like neighbours, and to about 0.03 electron. A positive imbalance makes Vzz more positive, but uneven p orbitals, which aren't counted, often outweigh it.", "The gradient at Pt is what is left of large parts that cancel.", "At Sr and Al, a coarser mesh of k-points may change the gradient by up to a quarter, or by 0.04 × 10²¹ V/m² where it is small."]}, "run_times": {"this_property": ["r²SCAN single point with electric field gradients (11 atoms, 10×10×10 k-mesh): 54 s on 4 vCPUs (Intel Xeon).", "r²SCAN single point with electric field gradients on a coarser k-mesh as a check (11 atoms, 8×8×8 k-mesh): 36 s on 4 vCPUs (Intel Xeon).", "r²SCAN single point (11 atoms, 8×8×8 k-mesh): 18 s on 4 vCPUs (AMD EPYC).", "Together these used 7.2 vCPU-minutes."]}}